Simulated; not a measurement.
{"formula": "Pt3In2", "space_group": "P6_3/mmc", "property": "pair of antisites", "of": {"defect": "In and Pt on each other's sites", "charge": 0}, "method": {"name": "r²SCAN supercell, relaxed in a fixed cell", "program": "dft", "known_error": "It wasn't checked against measurement; in seven tests a larger cell changed it by up to 0.34 eV, and may change it by more where the two atoms aren't neighbours or leave their sites."}, "notes": ["Two nearby atoms of unlike elements, from among In and Pt, were exchanged in a supercell of 60 atoms that repeats every 9.7 Å, and all atoms were relaxed in the fixed cell.", "An element's sites are numbered in the order in which the structure lists them.", "The values leave out spin–orbit coupling."], "structure": {"cell": {"a": 5.613, "c": 13.825}, "sites": [["Pt", "12k", 0.1657, 0.3314, 0.0905], ["In", "2b", 0, 0, 0.25], ["In", "2c", "1/3", "2/3", 0.25], ["In", "4f", "1/3", "2/3", 0.5824]], "relaxed_in": "r²SCAN", "starting_structure": "a calculated one from the Materials Project"}, "values": {"energy_to_exchange_two_nearby_atoms_eV": 1.91}, "ground_state": {"method": "r²SCAN", "program": "dft", "energy_above_hull_meV_per_atom": 0, "magnetic_order": "none"}, "notes_on_the_results": {"notes": ["The cheapest pair is In2–Pt (2.74 Å), whose exchange takes 1.91 eV.", "The mean distance to the atoms that were nearest to each site goes from 2.74 to 2.80 Å with Pt on In2's site and from 2.83 to 2.88 Å with In on Pt's site.", "A learned potential (PET-OMat) gave DFT its first guesses, and found no other low minimum by pushing the atoms around this pair, leaving aside any in which it goes back. Also relaxed: In1–Pt (2.73 Å), 0.34 eV higher; In3–Pt (2.81 Å), 0.41 eV higher; In3–Pt (2.89 Å), 0.42 eV higher."]}, "run_times": {"this_property": ["The learned potential PET-OMat, relaxations of a supercell with an antisite pair (60 atoms, 4 defect positions): 30 s on 16 vCPUs (AMD EPYC).", "r²SCAN relaxation in a fixed cell, 5 runs (60 atoms, 18 k-points): from 5.5 min (4 steps) to 15 min (5 steps) on 16 vCPUs, summing to 54 min.", "r²SCAN single point, 10 runs: from 33 s (20 atoms, 540 k-points) to 55 min (60 atoms, 180 k-points) on 16 vCPUs, summing to 1.8 h.", "r²SCAN single point (20 atoms, 54 k-points): 11 s on 4 vCPUs (AMD EPYC).", "Together these used 43 vCPU-hours.", "Its runs, timed or not, include those on the perfect crystal."]}}